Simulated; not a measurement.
{"formula": "HfZrO4", "space_group": "P2_1", "property": "doping limits", "method": {"name": "r²SCAN supercells of the charged native defects, at one k-point, corrected for their size, and set against HSE06's band edges, with the energies of some that come near setting a limit from a larger supercell of 192 atoms", "program": "VASP 6.6.1, with our DFT code for the band edges and the permittivity, and pydefect 0.10.1 for the correction", "known_error": "Where two crystals' limits differed by 0.75 eV or more, the one with the lower value had reached the higher measured carrier density in 26 of 26 p-type pairs, mostly against three oxides, and 36 of 47 n-type ones, and in wide gaps the limits can be too hopeful by 0.7 eV or more."}, "notes": ["The limits are from vacancies of Hf, Zr and O; interstitial Hf, Zr and O; the antisites O on Hf, O on Zr, Hf on O and Zr on O. Of the sites of O, only three were calculated. Net charges are in brackets, with any spin. With its electrons paired, each is taken at its usual charges, or, if it has none, at growing charges of both signs, up to one that is too great for it, and beyond 4 only as far as its ions' full charges lead. Unpaired electrons are tried where one of those states has a level for them. A listed state needn't be the defect's stable one anywhere in the gap, and at a high charge may include carriers that the host traps beside it. The supercell has 96 atoms, and its images lie 10.5 Å apart. There, at one mean-value k-point, away from Γ, VASP relaxed 141 defect structures with PBEsol, and then, with r²SCAN, each defect's best at each charge that it held. A relaxation stops, often at its first step in the second functional, once it is predicted to gain under 4 meV more in the first or 8 meV in the second, and that gain is counted. One that runs out of steps may have up to 50 meV left. The size correction (after Kumagai and Oba) uses a static permittivity of 20 to 26 by axis.", "A limit is the Fermi level at which the first of these native defects costs nothing, and says nothing of whether a dopant dissolves or is shallow.", "The remaining notes are on the crystal's structure and ground state.", "The gap in r²SCAN is typically 20 to 30% too narrow, by our tests."], "caution": "Some of these results are doubtful; see the notes after them.", "structure": {"cell": {"a": 5.051, "b": 5.078, "c": 5.267, "beta": 90.03}, "sites": [["Hf", "2a", 0.2324, 0, 0.032], ["Zr", "2a", 0.2341, 0.5011, 0.4687], ["O", "2a", 0.0367, 0.2498, 0.7327], ["O", "2a", 0.0386, 0.7501, 0.7709], ["O", "2a", 0.428, 0.1387, 0.3662], ["O", "2a", 0.4338, 0.6433, 0.133]], "relaxed_in": "r²SCAN", "starting_structure": "an ordered model of a disordered alloy, made by putting other elements into a structure from the Materials Project or the Crystallography Open Database and relaxing it with the learned potential PET-OMat"}, "values": {"host_band_gap_eV": 5.71, "p_type_limit_above_valence_band_eV": 1.02, "n_type_limit_below_conduction_band_eV": 0.19, "growth_for_these_limits": "the best for each doping", "are_only_lower_bounds": true}, "ground_state": {"method": "r²SCAN", "program": "our DFT code", "energy_above_hull_meV_per_atom": 19, "magnetic_order": "none"}, "notes_on_the_results": {"notes": ["Aligned by the mean electrostatic potential, HSE06's valence-band top lies 0.72 eV below r²SCAN's, and its conduction-band bottom 0.42 eV above r²SCAN's, whose gap is 4.57 eV with the supercell's settings. These values leave out spin–orbit coupling, which narrows the ground state's gap by 0.03 eV. HSE06 can make a gap this wide too narrow, and both limits too hopeful. In our tests the limits were up to 0.7 eV too hopeful in main-group oxides and nitrides, and the gaps fell shortest in salts, while those of titanates and a tantalate were about right. The chemical potentials are bounded by the crystal's competing phases, calculated in our DFT code with r²SCAN at 0 K, and by O₂ at 1000 K and 1 bar, with free energies from CODATA and the NIST-JANAF tables. Any lower form of its own formula is ignored. These energies put the crystal 19 meV per atom above its competing phases of other formulas, which is within the functional's error, so it is taken as level with them, which narrows the chemical potentials' range or fixes them.", "With r²SCAN, VASP also relaxed the defects that come within 0.2 eV of setting a limit in a larger supercell, of 192 atoms whose images lie 14.3 Å apart, and corrected them likewise. That changed their energies by −0.02 eV for the O vacancy (2+), +0.10 eV for the Zr vacancy (4−), +0.11 eV for the Hf vacancy (4−), +0.01 eV for interstitial O (3−, spin 1/2), −0.12 eV for O on Zr (6−) and 0.00 eV for interstitial O (2−). The results include those changes, while the structures and the other defects' energies are the first cell's. The first cell alone gave a p-type limit of 1.01 eV and an n-type limit of 0.21 eV. In our tests, doubling the cell once more moved such defects' pinning levels by 0.03 eV on average, either way, and by 0.16 at most.", "p-type limit: 1.02 eV, counted from the valence-band top into the gap. With the Fermi level there, the O vacancy (2+) costs nothing. This is with chemical potentials, counted from the elements at 0 K, of −9.21 eV for Hf, −9.03 eV for Zr and −1.10 eV for O, in equilibrium with O₂ gas at 1000 K and 1 bar, solid HfO₂ from the Materials Project and solid ZrO₂ from the Materials Project.", "In that growth, with the Fermi level at the valence-band top, the formation energies, in the order in which the donors would pin it, are −2.04 eV for the O vacancy (2+), −3.83 eV for Hf on O (6+), −3.55 eV for Zr on O (6+), −1.58 eV for interstitial Hf (4+), −1.03 eV for interstitial Zr (4+), −0.28 eV for Hf on O (5+, spin 1/2), −0.15 eV for Zr on O (5+, spin 1/2), 2.27 eV for interstitial Hf (3+, spin 1/2), 3.48 eV for Hf on O (4+), 2.62 eV for interstitial Zr (3+, spin 1/2), 3.55 eV for Zr on O (4+, spin 1), 1.48 eV for the O vacancy (+, spin 1/2), 6.74 eV for Zr on O (3+, spin 1/2), 7.12 eV for Hf on O (3+, spin 1/2), 10.22 eV for Zr on O (2+), 10.71 eV for Hf on O (2+), 7.22 eV for O on Hf (+, spin 1/2), 7.46 eV for O on Zr (+, spin 1/2), 14.07 eV for Zr on O (+, spin 1/2) and 14.67 eV for Hf on O (+, spin 1/2). Around the O vacancy (2+), its 2 nearest Zr (at first 2.04 to 2.15 Å away) move about 0.25 Å outwards, and its nearest Hf (at first 2.14 Å away) moves about 0.25 Å outwards.", "n-type limit: 0.19 eV, counted from the conduction-band bottom into the gap. With the Fermi level there, the Zr vacancy (4−) costs nothing. By HSE06's edges that is too near the edge to tell whether n-type doping is hindered. This is with chemical potentials, counted from the elements at 0 K, of −0.57 eV for Hf, −0.39 eV for Zr and −5.42 eV for O, in equilibrium with solid HfO₂ from the Materials Project, solid ZrO₂ from the Materials Project and solid ZrO (structure by analogy). The limit depends on how stable solid ZrO really is, for which only a predicted structure was used.", "In that growth, with the Fermi level at the conduction-band bottom, the formation energies, in the order in which the acceptors would pin it, are −0.74 eV for the Zr vacancy (4−), −0.54 eV for the Hf vacancy (4−), −0.28 eV for interstitial O (3−, spin 1/2), −0.34 eV for O on Zr (6−), −0.03 eV for interstitial O (2−), 0.68 eV for O on Hf (6−), 3.09 eV for O on Zr (5−, spin 1/2), 3.87 eV for O on Hf (5−, spin 1/2), 4.17 eV for Hf on O (4−), 4.18 eV for Zr on O (4−), 3.39 eV for the Hf vacancy (3−, spin 1/2), 4.23 eV for the Zr vacancy (3−, spin 1/2), 4.35 eV for Zr on O (3−, spin 1/2), 5.88 eV for O on Zr (4−), 6.18 eV for O on Hf (4−), 4.96 eV for Hf on O (3−, spin 1/2), 4.85 eV for Zr on O (2−), 4.91 eV for Hf on O (2−), 9.18 eV for O on Zr (3−, spin 1/2), 9.31 eV for O on Hf (3−, spin 1/2), 3.99 eV for interstitial O (−, spin 1/2), 5.14 eV for Zr on O (−, spin 1/2), 5.78 eV for Hf on O (−, spin 1/2), 12.39 eV for O on Zr (2−), 12.54 eV for O on Hf (2−), 16.52 eV for O on Zr (−, spin 1/2) and 16.57 eV for O on Hf (−, spin 1/2). Where a defect costs more at a greater charge, by these energies it never takes that charge with the Fermi level in the gap. Around the Zr vacancy (4−), its 7 nearest O (at first 2.04 to 2.26 Å away) move by 0.1 to 0.4 Å outwards.", "O on Hf (2+) and O on Zr (2+) are left out, since each doesn't hold that charge here, and takes electrons from the valence band or from distant atoms. Whether a defect holds a charge was tested only in PBEsol or r²SCAN, so a state that is left out might be held with the Fermi level between r²SCAN's band edge and HSE06's. A hole or an electron in a wide orbital that is made of a band's own states is taken to move with that band's edge from r²SCAN to HSE06. The formation energies above include that change, which is 0.72 eV for the Zr vacancy (3−, spin 1/2) and 0.42 eV for Hf on O (3−, spin 1/2).", "A self-trapped electron in the perfect crystal, which isn't counted here, costs nothing with the Fermi level 0.38 eV below the conduction-band bottom, so by this method it pins the Fermi level there first."]}, "run_times": {"this_property": ["Our DFT code, r²SCAN single point (12 atoms, 90 k-points): 17 s on 4 vCPUs (Intel Xeon Platinum 8488C).", "Our DFT code, HSE06 single point with band energies (12 atoms, 36 k-points, bands at 9 k-points): 2.0 min on 16 vCPUs (AMD EPYC).", "Our DFT code, r²SCAN single point with band energies (12 atoms, 128 k-points, bands at 4 k-points): 21 s on 4 vCPUs (Intel Xeon).", "Our DFT code, r²SCAN DFPT Γ-point phonons, permittivity and Born charges with their ground state (12 atoms, 90 k-points, 90-point k-mesh for the density and further k-points of its own for the field's response): 1.8 min on 4 vCPUs (Intel Xeon 6975P-C).", "pydefect, finite-size charge corrections, 195 runs: 2 to 4 s each on 4 vCPUs (Intel Xeon), summing to 7.0 min.", "Its runs, timed or not, include those on the perfect crystal, and any on an element, but not those behind its hull of competing phases."]}}